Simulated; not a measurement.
{"material": "amorphous Si₃₇La₃₆Hf₂₇ oxide", "nominal_atomic_percent": {"Hf": 9.57, "La": 12.77, "O": 64.54, "Si": 13.12}, "how_its_cells_were_made": "The learned potential PET-MAD-S 1.6 cooled 6 melts of about 99 atoms (starting temperature 4100 to 4400 K) at 89 to 98 K/ps, with its pressure corrected to DFT's, to 45% of their starting temperature, and then to 300 K in a few ps. VASP, in r²SCAN+rVV10 without spin, then relaxed each glass's atoms and volume at 0 K. Springs kept the hot anions from pairing. So fast a quench leaves more disorder than a real glass has, and the composition may really crystallise or unmix.", "cell": "Number 6 of 6. One cell's values scatter about the glass's.", "atoms_in_the_cell": {"Hf": 9, "La": 12, "O": 62, "Si": 13}, "structure": {"method": "A learned potential's quench, last relaxed in r²SCAN+rVV10 by our DFT code.", "cubic_cell_side_angstrom": 10.969, "positions_angstrom": {"Hf": [[2.45, 10.55, 1.09], [2.61, 7.2, 5.6], [4.77, 3.23, 0.58], [6.26, 3.88, 3.59], [5.72, 10.65, 8.02], [5.76, 7.14, 7.36], [1.36, 2.58, 8.73], [4.67, 8.93, 10.46], [1.39, 7.69, 9.12]], "La": [[10.8, 5.24, 6.33], [5.98, 9.69, 4.93], [10.33, 5.32, 10.57], [2.32, 10.51, 6.96], [10.02, 8.7, 1.43], [3.82, 3.59, 6.59], [6.82, 6.27, 0.04], [9.8, 9.08, 5.84], [0.36, 1.83, 4.04], [9.27, 1.46, 7.19], [2.21, 6.55, 1.37], [8.22, 2.53, 0.71]], "O": [[2.8, 6.43, 9.94], [4.63, 10.32, 1.03], [2.71, 2.11, 4.75], [6.4, 3.88, 7.86], [2.75, 1.67, 7.74], [0.76, 3.21, 10.63], [5.94, 1.59, 1.22], [4.11, 10.19, 9.03], [4.66, 7.57, 5.77], [2.29, 5.26, 5.91], [5.5, 7.51, 9.35], [2.81, 4.02, 8.86], [8.07, 7.47, 1.9], [2.26, 9.19, 4.82], [6.48, 9.02, 7.18], [2.71, 8.93, 10.78], [6.68, 1.37, 7.58], [1.15, 2.76, 2.24], [1.75, 8.78, 2.17], [4.67, 7.28, 1.15], [9.35, 10.32, 10.46], [5.26, 2.53, 4.9], [8.27, 4.71, 10.41], [5.59, 2.37, 9.84], [7.55, 2.41, 3.43], [8.46, 7.94, 10.05], [6.37, 4.15, 1.48], [0.39, 7.47, 10.95], [4.91, 4.88, 10.31], [10.95, 1.05, 9.01], [0.23, 6.22, 8.53], [0.69, 10.74, 0.25], [8.75, 10.0, 8.03], [0.44, 7.37, 5.68], [0.24, 3.11, 7.28], [8.66, 3.8, 6.46], [0.52, 9.52, 8.82], [8.48, 5.48, 3.58], [6.31, 4.78, 5.42], [2.88, 1.65, 0.52], [10.66, 4.19, 4.17], [4.58, 10.79, 6.39], [10.8, 6.18, 2.24], [5.12, 8.81, 3.14], [10.72, 9.38, 3.66], [6.93, 10.81, 2.76], [4.39, 3.2, 2.77], [8.24, 2.3, 9.29], [9.39, 0.88, 2.54], [3.42, 6.72, 3.45], [4.36, 5.69, 7.82], [6.71, 9.96, 9.84], [8.24, 0.26, 4.99], [7.9, 7.98, 4.54], [0.05, 0.16, 6.03], [2.49, 8.08, 7.45], [2.89, 4.19, 0.82], [1.72, 0.09, 2.97], [4.47, 0.59, 3.25], [7.51, 6.16, 7.22], [9.6, 3.98, 1.7], [6.1, 6.32, 3.21]], "Si": [[8.25, 9.45, 9.49], [10.85, 10.64, 9.82], [3.74, 5.29, 9.27], [9.97, 4.95, 2.93], [4.07, 2.04, 3.91], [6.74, 2.54, 8.73], [7.68, 6.91, 3.37], [7.31, 4.62, 6.7], [1.85, 2.92, 0.85], [5.53, 0.29, 2.03], [1.36, 9.56, 3.55], [4.8, 7.31, 2.8], [8.1, 0.85, 3.49]]}}, "density": {"method": "The volume that VASP's r²SCAN+rVV10 gave after the learned potential's quench.", "known_error": "It was 4% from the measured density (root mean square) in 45 oxide glasses and dense films.", "g_per_cm3": 5.83}, "thermal_conductivity": {"method": "Calculated by the harmonic theory of Allen and Feldman, in r²SCAN+rVV10 without spin, by our plane-wave PAW DFT code. That relaxed the cell's atoms again at its volume, to 0.003 eV/Å, and found its force constants by perturbation theory, at 500 eV and Γ. They were interpolated to 4×4×4 wavevectors, with the long-ranged forces of the Born charges. A mode's diffusivity sums its couplings to the others by the heat flux, and we gave that sum's delta function a Gaussian's standard deviation of 1.2 meV, which is four spacings of the lower half of the modes. The modes have Bose–Einstein statistics, and the structure is frozen at every temperature. Anharmonicity, the long free paths of sound waves, any electrons' heat and a film's interfaces are left out.", "known_error": "It usually reads low, and it failed its check on films. For about 55 bulk oxide glasses at room temperature, it gave a median 0.8 of the measured value, and 0.65 to 1.1 for eight in ten. About a quarter of those were measured as diffusivities, which we multiplied by our own heat capacities. For 19 oxide and nitride films the median was 0.8 too, but that range was 0.5 to 1.6, and it predicted the changes between one laboratory's films no better than assuming none. In–Zn and In–Ga–Zn oxides read 0.45 to 0.75, and no oxide of Hf or Zr could be checked. Other temperatures are nearly unchecked, and the cold values can be much lower still, as Si₃N₄'s was at 100 K.", "at_300_k_w_per_m_k": 0.637, "along_x_y_and_z_at_300_k_w_per_m_k": [0.615, 0.638, 0.659], "by_temperature_w_per_m_k": {"100 K": 0.353, "150 K": 0.465, "200 K": 0.543, "250 K": 0.598, "300 K": 0.637, "400 K": 0.689, "500 K": 0.719, "600 K": 0.738}}, "dielectric_response": {"method": "Perturbation theory in r²SCAN+rVV10 by our DFT code, on a shifted 2×2×2 mesh, with the ions' part from the harmonic modes at Γ. One soft mode can dominate that part in a cell.", "known_error": "These weren't themselves checked against measurements. In 356 oxide cells both constants were a median 2% above those of a method in VASP, whose static constant erred by about 25% against measured oxides. That one was 1.6 to 1.8 times too high for five of nine films with much La or Zr, and only 0.4 to 0.6 of the four highest measured constants, those of Nb₂O₅, SrTa₂O₆, LaLuO₃ and a bismuth borate.", "electronic_dielectric_constant": 3.53, "static_dielectric_constant": 14.7, "mean_born_charges_e": {"Hf": 4.61, "La": 4.12, "O": -2.16, "Si": 3.34}}, "run_times": ["r²SCAN+rVV10 relaxation, perturbation theory with a field and Allen–Feldman sums in our DFT code (96 atoms): 563 s on 16 vCPUs (AMD EPYC)."]}